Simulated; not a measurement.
{"formula": "Cu2Au4AlSn", "space_group": "R-3m", "property": "plasma frequency and Fermi velocity", "method": {"name": "r²SCAN", "program": "The DFT code and BoltzTraP2 26.3.1", "known_error": "In our tests on 28 metals, its plasma frequencies missed the measured ones by 13% in the median and were mostly too high, most of all in the magnets Fe and FeSn, at 1.7 and 2.6 times the measured."}, "notes": ["BoltzTraP2 interpolated the bands from 169 irreducible k-points. The sums over the Fermi surface are at 300 K, without spin–orbit coupling. The plasma frequency is Drude's, unscreened. All electrons are taken to have one mean free path λ, which isn't calculated. Correlations that make electrons heavier are left out."], "structure": {"cell": {"a": 4.469, "c": 22.81}, "sites": [["Cu", "6c", 0, 0, 0.2515], ["Au", "6c", 0, 0, 0.1143], ["Au", "6c", 0, 0, 0.3687], ["Al", "3a", 0, 0, 0], ["Sn", "3b", 0, 0, 0.5]], "relaxed_in": "r²SCAN", "starting_structure": "a calculated one from the Alexandria database"}, "values": {"plasma_frequency_eV": 7.47, "rms_fermi_velocity_1e5_m_per_s": 11.9, "resistivity_times_mean_free_path_1e-16_ohm_m2": 10.8, "lowest_plasma_frequency_eV": 7.44, "highest_plasma_frequency_eV": 7.52, "resistivity_times_mean_free_path_along_best_axis_1e-16_ohm_m2": 10.7, "resistivity_times_mean_free_path_along_worst_axis_1e-16_ohm_m2": 10.8}, "ground_state": {"method": "r²SCAN", "program": "dft", "energy_above_hull_meV_per_atom": 71, "magnetic_order": "none"}, "notes_on_the_results": {"notes": ["The plasma frequency is 7.44 eV in the ab plane and 7.52 along c, with a root mean square of 7.47. On their own k-mesh, these sums have 0.25 states per eV and atom at the Fermi level.", "The resistivity times λ is 10.7 × 10⁻¹⁶ Ω m² in the ab plane and 10.8 along c, with a harmonic mean of 10.8."]}, "run_times": {"this_property": ["r²SCAN single point with band energies, 2 runs (8 atoms, 392 k-points): 15 s (bands at 66 k-points) and 19 s (bands at 169 k-points) on 4 vCPUs (AMD EPYC).", "r²SCAN single point with band energies (8 atoms, 392 k-points, bands at 320 k-points): 13 s on 16 vCPUs (AMD EPYC).", "BoltzTraP2, band interpolation and Boltzmann transport, 2 runs (8 atoms, 5 bands): 9 s (66 irreducible k-points) and 12 s (169 irreducible k-points) on 4 vCPUs (AMD EPYC).", "Together these used 7.1 vCPU-minutes."]}}